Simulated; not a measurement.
{"formula": "Ba3TeS2", "space_group": "Immm", "property": "spin–orbit splittings at the band edges", "method": {"name": "r²SCAN with spin–orbit coupling", "program": "dft", "known_error": "In our tests on 11 semiconductors with no atom heavier than tellurium, r²SCAN's split-off energies were typically 5% under the measured ones (in Carrier and Wei, arXiv:cond-mat/0403409), while its gaps are usually too narrow, and its spin splittings have had only one test against measurement (Sakano et al., arXiv:1205.3005)."}, "notes": ["The bands, and so the gap, were made self-consistent with spin–orbit coupling, with no atom moved.", "The crystal has an inversion, which with time reversal keeps every level twofold, so no band's spins are split.", "Coordinates of k are in the reciprocal axes of the conventional cell.", "The remaining notes are on the crystal's structure and ground state.", "The gap in r²SCAN+rVV10 is typically 20 to 30% too narrow, by our tests.", "With spin–orbit coupling a gap in r²SCAN+rVV10 is usually too narrow, so it needn't be nearer the real one than the gap without."], "caution": "The crystal's structure or ground state is in some doubt; see the notes after the results.", "structure": {"cell": {"a": 4.641, "b": 6.661, "c": 14.014}, "sites": [["Ba", "2a", 0, 0, 0], ["Ba", "4i", 0, 0, 0.3182], ["Te", "2d", 0.5, 0, 0.5], ["S", "4j", 0.5, 0, 0.165]], "relaxed_in": "r²SCAN+rVV10", "starting_structure": "a calculated one from the Alexandria database"}, "values": {"r²SCAN_gap_without_the_coupling_eV": 2.05, "r²SCAN_gap_with_the_coupling_eV": 1.91, "valence_top_at": "Γ", "conduction_bottom_at": "zone-boundary point k = (0.5, 0, 0.5)", "valence_split_off_energy_eV": 0.52, "valence_spin_splitting_meV": 0, "valence_spin_splitting_coefficient_α_eV_Å": 0, "conduction_spin_splitting_meV": 0, "conduction_spin_splitting_coefficient_α_eV_Å": 0}, "ground_state": {"method": "r²SCAN+rVV10", "program": "dft", "energy_above_hull_meV_per_atom": 45, "magnetic_order": "none"}, "notes_on_the_results": {"notes": ["Without the coupling, the valence edge at Γ has three levels within 265 meV. With it, the second pair of levels there lies 188 meV lower than the first, and the third 644 meV lower. That fits one threefold level which the crystal field has split, with a split-off energy of 517 meV, though the levels' orbitals weren't examined.", "Without the coupling, the conduction edge isn't a threefold level that lies clear of the other bands, so it gets no split-off energy.", "The remaining notes are on the crystal's structure and ground state.", "Another structure of this formula, one from OQMD in space group P-3m1, lies 18 meV per atom below the crystal."]}, "run_times": {"this_property": ["r²SCAN single point, 2 runs (6 atoms): 5 s (48 k-points) and 8 s (200 k-points) on 4 vCPUs (AMD EPYC).", "r²SCAN single point with band energies, 2 runs (6 atoms, 48 k-points): 5 s (bands at 33 k-points) and 8 s (bands at 78 k-points) on 4 vCPUs (AMD EPYC).", "r²SCAN+SOC single point with band energies (6 atoms, 48 k-points, with a search for the band edges over many further k-points): 10 s on 16 vCPUs (AMD EPYC).", "Together these used 4.4 vCPU-minutes."]}}